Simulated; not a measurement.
{"formula": "KCu2ICl2", "space_group": "P2_1/m", "property": "electric field gradients and quadrupole couplings", "method": {"name": "r²SCAN+rVV10", "program": "dft", "known_error": "In our tests on 74 crystals, 83 quadrupole couplings of various elements lay typically 10% from the measured ones, and within 25% four times in five, though small ones can be far off."}, "notes": ["The gradients are for atoms at rest. Vzz is the tensor's principal value of largest size. A coupling is the size of eQVzz/h, for the isotope's tabulated quadrupole moment Q (Stone, IAEA, INDC(NDS)-0833, 2021). A site's number counts its element's sites in the structure's order.", "Spin–orbit coupling is left out, which can move the gradients at and beside I. In our tests it moved some heavy elements' by next to nothing, and Bi's in Bi₂Se₃ by over half.", "The remaining notes are on the crystal's structure and ground state.", "r²SCAN binds monovalent Cu in halides too weakly against divalent Cu and the metal, by 0.3 to 0.5 eV for each Cu atom in our tests against measurement. So it makes the real CuCl, CuBr and CuI unstable, and halides with less Cu too stable.", "r²SCAN+rVV10 puts Cu's and Ag's filled d levels too high, so such a compound's gap is typically 1 to 2 eV too narrow, and can close."], "structure": {"cell": {"a": 7.237, "b": 5.15, "c": 8.441, "beta": 111.22}, "sites": [["K", "2e", 0.1745, 0.25, 0.3723], ["Cu", "4f", 0.3899, 0.5008, 0.8448], ["I", "2e", 0.7325, 0.25, 0.9323], ["Cl", "2e", 0.1018, 0.25, 0.7094], ["Cl", "2e", 0.61, 0.25, 0.3898]], "relaxed_in": "r²SCAN+rVV10", "starting_structure": "a calculated one, made by putting other elements into a structure from the Materials Project or the Crystallography Open Database and relaxing it with the learned potential PET-OMat"}, "values": {"sites": {"K": {"Vzz_1e21_V_per_m2": 0.82, "asymmetry": 0.59, "isotope": "39K", "quadrupole_coupling_size_MHz": 1.19, "highest_NQR_line_MHz": 0.629}, "Cu": {"Vzz_1e21_V_per_m2": 2.49, "asymmetry": 0.51, "Vzz_axis": "at 90° to its shortest bond (to Cl)", "isotope": "63Cu", "quadrupole_coupling_size_MHz": 13.2, "highest_NQR_line_MHz": 6.9}, "I": {"Vzz_1e21_V_per_m2": 34.2, "asymmetry": 0.18, "isotope": "127I", "quadrupole_coupling_size_MHz": 568, "highest_NQR_line_MHz": 169}, "Cl1": {"Vzz_1e21_V_per_m2": 8.82, "asymmetry": 0.74, "isotope": "35Cl", "quadrupole_coupling_size_MHz": 17.4, "highest_NQR_line_MHz": 9.47}, "Cl2": {"Vzz_1e21_V_per_m2": 9.35, "asymmetry": 0.68, "isotope": "35Cl", "quadrupole_coupling_size_MHz": 18.5, "highest_NQR_line_MHz": 9.92}}}, "ground_state": {"method": "r²SCAN+rVV10", "program": "dft", "energy_above_hull_meV_per_atom": 4, "magnetic_order": "none"}, "notes_on_the_results": {"notes": ["By Löwdin's projections, Cu's d orbitals hold 9.87 electrons, and dxy + dx²−y² − (dxz + dyz)/2 − dz² is +0.01, with z along the axis of Vzz. These counts move charge from anions to cations, so they compare only between sites with like neighbours, and to about 0.03 electron. A positive imbalance makes Vzz more positive, but uneven p orbitals, which aren't counted, often outweigh it."]}, "run_times": {"this_property": ["r²SCAN+rVV10 single point with electric field gradients (12 atoms, 144 k-points): 16 s on 16 vCPUs (Intel Xeon).", "r²SCAN+rVV10 single point (12 atoms, 144 k-points): 24 s on 16 vCPUs (Intel Xeon).", "Together these used 11 vCPU-minutes."]}}